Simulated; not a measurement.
{"fragment": "HCOO", "formula": "CHO2", "covered_by": "PF3*, 3 in the cell, or 2.9 a nm²", "face": "Ir(111)", "about": "Part of a network of reactions for the thermal atomic layer deposition of Ir on itself. The slab was cut from the crystal at rev-vdW-DF2's lattice (a = 3.859 Å), and is 11.1 Å thick, with its lowest 67% of atoms held. In rev-vdW-DF2's tests of this slab with Cl, CO and an adatom, a finer k-mesh than the energies' moved an energy of adsorption by up to 0.02 eV (1.0%), a wider cell (where the site was the same) by 0.05 eV (2.3%), and more held layers by 0.06 eV (2.9%), where the percentages are of those energies' mean size.", "method": "Plane-wave PAW DFT in our DFT code. rev-vdW-DF2 made the structures and vibrations, from starts that learned potentials proposed, and r²SCAN+rVV10, optB88-vdW and RPBE are single points on those structures. optB88-vdW is close kin to rev-vdW-DF2, so their agreement shows little. RPBE has no dispersion, so it binds large fragments too weakly, to the slab and to each other. A star marks what is adsorbed. Energies are electronic, with no zero-point energy unless they say so. PET-MAD ran with D3 dispersion. The slab is Ir96, with its lowest 64 atoms held, in a cell of 1.03 nm² by 27.5 Å, with a dipole correction. Its k-mesh is 2×2 shifted for structures and 3×3 shifted for energies, which are extrapolated from a Gaussian smearing of 0.2 eV. Each energy had a search for lower electronic states. rev-vdW-DF2's also tested for a magnet, and the other methods have spin only where it found one. In a bond or a structure the slab's atoms are marked (s) and the layer's (l), and z is from the slab's highest atom under the layer alone. Atoms count as bonded within 1.22 times the sum of their covalent radii plus 0.1 Å, and hollows of different stacking aren't told apart. Wavenumbers are with the slab held still, so by the reduced mass the stretch of a bond to one of its atoms is too low, by up to about half where that atom is much the lighter. The layer is held still too, so the stretch of a heavy atom's bond to one of its light atoms can be several times too low. The layer's copies are spectators, and whatever the equation names is added to them. Every structure has that same count, which stay whole on the slab but are arranged anew, and its energy is taken against the layer alone, as its own search arranged it, which needn't be the lowest way. What is added can squeeze the spectators into the rest of a small cell, which can cost more than on a wide face at this coverage. Only a metal atom that is added, bare or in a complex, may bond to spectators, and not if one of its ligands is their like. Any other bond to one counts as another species, and so as another step. Whether such a layer would form, or last at a process's temperature, isn't tested here.", "the_layer_alone_in_rev-vdW-DF2": {"copies_by_their_bonds": {"P to 1 Ir": 3}}, "known_errors": ["Against 9 binding energies of H, O and small molecules on Ru, Rh and Ir, derived from measurements, the mean absolute error was 0.33 eV (29% of the mean size) in rev-vdW-DF2, 0.49 (43%) in r²SCAN+rVV10, 0.33 (29%) in optB88-vdW and 0.29 (25%) in RPBE. In rev-vdW-DF2, all of them were too strong. RPBE's error is mostly that of NH₃ and two alkanes, which it binds too weakly or not at all. In rev-vdW-DF2, 7 differences between them of over 0.2 eV (0.61 on average) were 25% off, and 100% had the right sign. So rev-vdW-DF2 missed our pass mark (0.2 eV and 25%, with differences under 50% off and 85% right in sign). Trends between faces are barely tested. No measured case had a halogen, a precursor or a large ligand, or was on Mo or a compound.", "That check is of clean faces. Among spectators only two values were checked, water's binding among O on Ru and CO's barrier to burning among O on Rh (with 0.44 of a layer, against the measured 0.5), and the mean absolute error was 0.18 eV (20% of the mean size) in rev-vdW-DF2, 0.33 (37%) in r²SCAN+rVV10, 0.18 (21%) in optB88-vdW and 0.27 (30%) in RPBE. These are too few for a pass.", "A lower arrangement may exist. A fragment that is no step's reactant has seldom had such a start.", "Of 161 random states and tops on covered faces, a search twice as long from another seed found one lower by over 0.1 eV for 29 (18%), by 1.12 eV at most, and only a higher one for 25. It found one for 1 of the 2 that had none.", "In 14 random cases with no spin in the narrower cells, VASP's r²SCAN+rVV10 gave the saddles' heights over their two ends within 0.008 eV of this program's on average (1.0% of their mean size), and 0.04 eV at worst."], "search": "The learned potential PET-MAD relaxed 72 starts, and then 32 changes to the lowest. Another learned potential relaxed the lowest again. DFT relaxed 5 of the proposed structures.", "reaction": "2 H2O(g) + CH4(g) → HCOO* + 3.5 H2(g)", "its_energy_eV": {"covered": {"rev-vdW-DF2": 1.13, "r²SCAN+rVV10": 1.15, "optB88-vdW": 0.97, "RPBE": 2.19, "range": "1.22 eV, 90% of their mean size (0.18 eV without RPBE)", "signs": "agree"}, "clean": {"rev-vdW-DF2": 1.11, "r²SCAN+rVV10": 1.13, "optB88-vdW": 0.99, "RPBE": 2.03}}, "rise_from_the_clean_face_eV": {"rev-vdW-DF2": 0.02, "r²SCAN+rVV10": 0.02, "optB88-vdW": -0.02, "RPBE": 0.16, "range": "0.18 eV, of values near zero (0.04 eV without RPBE)", "signs": "too near zero to tell"}, "in_rev-vdW-DF2": {"bonded": "O to 1 Ir (×2)", "bonded_on_the_clean_face": "O to 1 Ir (×2)", "bonds_to_the_slab_Å": {"O1–Ir(s)": [2.12], "O4–Ir(s)": [2.11]}, "own_bonds_Å": {"O1–C2": 1.27, "C2–H3": 1.1, "C2–O4": 1.27}, "bader_charge_e": -0.48, "bader_charges_e": {"O1": -1.08, "C2": 1.57, "H3": 0.1, "O4": -1.07}, "work_function_eV": {"the_layer_alone": 5.55, "with_it": 5.25}, "wavenumbers_cm-1": "113 148 159 325 359 370 752 952 1289 1322 1491 2971", "to_the_nearest_spectators_Å": ["O1–P(l) 3.15", "C2–F(l) 3.60", "O4–F(l) 3.63"], "structure_Å": "O1 0.00 0.00 1.92; C2 0.55 -1.00 2.48; H3 0.59 -0.98 3.58; O4 1.07 -2.02 1.93; Ir(s) -0.22 0.15 -0.18; Ir(s) 1.12 -2.23 -0.17; P(l) -3.14 0.09 2.15; F(l) 3.30 1.27 2.93; F(l) 3.85 -4.13 2.89"}, "run_times": ["a search for a fragment's layers with the learned potential PET-MAD (128 atoms): 2,328 s on 16 vCPUs (AMD EPYC).", "anneals by molecular dynamics, and relaxations with a learned potential, and not DFT (108 atoms): 124 s on one shared H100.", "relaxations with a learned potential, and not DFT, 2 runs (108 to 112 atoms): 2 s each on one shared H100.", "rev-vdW-DF2 relaxation of a slab in our DFT code, 10 runs (108 to 112 atoms): 72 to 245 s each on 16 vCPUs (AMD EPYC, Intel Xeon).", "rev-vdW-DF2 single point on a slab in our DFT code, with a search for lower electronic states, 3 runs (108 to 112 atoms): 36 to 553 s each on 16 vCPUs (AMD EPYC).", "a search for a fragment's poses with the learned potential PET-MAD (100 atoms): 821 s on 16 vCPUs (AMD EPYC).", "a search for a fragment's poses among spectators with the learned potential PET-MAD (112 atoms): 713 s on 16 vCPUs (Intel Xeon).", "r²SCAN+rVV10 single point on a slab in our DFT code, with a search for lower electronic states, 2 runs (108 to 112 atoms): 253 to 320 s each on 16 vCPUs (AMD EPYC).", "optB88-vdW single point on a slab in our DFT code, with a search for lower electronic states, 2 runs (108 to 112 atoms): 64 to 149 s each on 16 vCPUs (AMD EPYC, Intel Xeon).", "RPBE single point on a slab in our DFT code, with a search for lower electronic states, 2 runs (108 to 112 atoms): 71 to 205 s each on 16 vCPUs (AMD EPYC, Intel Xeon).", "rev-vdW-DF2 force constants of an adsorbate by finite differences in our DFT code (112 atoms): 702 s on 16 vCPUs (AMD EPYC)."]}